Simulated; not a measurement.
{"material": "amorphous Zr₀.₈Mg₀.₂O₁.₈ on 4H-SiC", "family": "amorphous insulators on GaN and silicon carbide", "design": {"channel": "4H-SiC", "host": "Zr", "guest": "Mg", "share": 0.2, "nitrogen": 0}, "what": "one periodic stack of amorphous Zr₀.₈Mg₀.₂O₁.₈ and 4H-SiC(0001), with two interfaces", "formula": "Mg7Zr28C120H24O75Si120", "method": "Quenched from the melt with the learned potential PET-MAD, and partly relaxed in r²SCAN with the channel's inner planes held. The barriers use this stack's line-up, HSE06 edges for the channel, and dielectric-dependent PBE0 edges for the vibrating glass. The channel is two mirrored halves, whose backs are capped with hydrogen and face each other across a gap.", "check_against_measurements": {"summary": "Barriers for holes were compared with 18 photoemission values from three groups, mostly of simple oxides on GaN. A change of insulator within one group's values was 0.63 eV off, against 1.03 eV for predicting no change, but among the metal oxides alone it was hardly better than predicting no change. Barriers for electrons failed the same check (1.6 eV off, no better than no change), and oxynitrides, the interface's own dipole and the other properties are unchecked.", "properties": {"barrier for holes": {"bar": "missed, with an error in a change of 0.63 eV, where 0.5 was allowed and predicting no change gives 1.03", "least_change_taken_as_resolved": "0.65 eV"}}, "failed": {"barrier for electrons": "an error in a change of 1.63 eV, against a bar of 0.50 and 1.60 for predicting no change"}}, "known_limit": "Against 12 measured cases on GaN and SiC, ten of this method's conduction edges were within about 0.8 eV, as often high as low. MgO's was about 3 eV too low, and that of an oxide of Al and Ti 1.5 eV too high. So a change in the barrier for electrons between insulators was no better than predicting none.", "caveats": ["By our own rule, a cell is partly crystallised if its cations' strongest Bragg peak is over half a perfect crystal's. Glassy ones have 0.15 to 0.4 of it, and some lie between.", "The hybrid's gaps of these glasses can miss those of real films by about 2 eV either way. Silica's is 9.9 eV against a measured 8.9 (Afanas'ev and Stesmans, 2000), and MgO's barriers on GaN are 2.3 eV for holes and 0.1 for electrons, against a measured 1.2 and 2.8 (Supardan and colleagues, 2019)."], "quench_ps": 13.8, "partly_crystallised": false, "strongest_bragg_peak_of_the_cations": 0.28, "barriers_ev": {"electrons": 0.74, "holes": 2.001}, "r2scan_gap_at_one_k_point_ev": 2.768, "largest_force_left_ev_angstrom": 0.315, "structure_from_learned_potential": {"lattice_angstrom": [[9.228, 5.328, 0.0], [-9.228, 5.328, 0.0], [0.0, 0.0, 43.552]], "sites_fractional": [["Si", 0.001, 0.5037, 0.6288], ["Si", 0.1644, 0.8377, 0.6294], ["Si", 0.9931, 0.0036, 0.6294], ["Si", 0.166, 0.3339, 0.6304], ["Si", 0.3324, 0.6697, 0.6284], ["Si", 0.3335, 0.1696, 0.6303], ["Si", 0.4978, 0.5035, 0.6295], ["Si", 0.6634, 0.836, 0.6286], ["Si", 0.4978, 0.0021, 0.6289], ["Si", 0.6684, 0.3381, 0.6301], ["Si", 0.8315, 0.6685, 0.6301], ["Si", 0.8315, 0.1719, 0.628], ["C", 0.1662, 0.6717, 0.6152], ["C", 0.3313, 0.0027, 0.615], ["C", 0.1648, 0.1669, 0.6158], ["C", 0.3312, 0.5009, 0.615], ["C", 0.4986, 0.8362, 0.6142], ["C", 0.5002, 0.3369, 0.6159], ["C", 0.6656, 0.6689, 0.6154], ["C", 0.8296, 0.0033, 0.6144], ["C", 0.6644, 0.1704, 0.6149], ["C", 0.8333, 0.5038, 0.615], ["C", 0.9967, 0.8365, 0.6157], ["C", 0.0011, 0.3362, 0.6149], ["Si", 0.1666, 0.6678, 0.5715], ["Si", 0.3328, 0.0004, 0.5716], ["Si", 0.1663, 0.1665, 0.5719], ["Si", 0.3328, 0.4997, 0.5716], ["Si", 0.4998, 0.8339, 0.5712], ["Si", 0.5, 0.3339, 0.5719], ["Si", 0.6664, 0.6668, 0.5716], ["Si", 0.8328, 0.0005, 0.5712], ["Si", 0.6661, 0.1675, 0.5715], ["Si", 0.8331, 0.5007, 0.5716], ["Si", 0.9994, 0.8338, 0.5718], ["Si", 0.0006, 0.3338, 0.5715], ["C", 0.1667, 0.5, 0.5571], ["C", 0.3333, 0.8333, 0.5571], ["C", 0.1667, 1.0, 0.5571], ["C", 0.3333, 0.3333, 0.5571], ["C", 0.5, 0.6667, 0.5571], ["C", 0.5, 0.1667, 0.5571], ["C", 0.6667, 0.5, 0.5571], ["C", 0.8333, 0.8333, 0.5571], ["C", 0.6667, 1.0, 0.5571], ["C", 0.8333, 0.3333, 0.5571], ["C", 0.0, 0.6667, 0.5571], ["C", 0.0, 0.1667, 0.5571], ["Si", 0.1667, 0.5, 0.5136], ["Si", 0.3333, 0.8333, 0.5136], ["Si", 0.1667, 1.0, 0.5136], ["Si", 0.3333, 0.3333, 0.5136], ["Si", 0.5, 0.6667, 0.5136], ["Si", 0.5, 0.1667, 0.5136], ["Si", 0.6667, 0.5, 0.5136], ["Si", 0.8333, 0.8333, 0.5136], ["Si", 0.6667, 1.0, 0.5136], ["Si", 0.8333, 0.3333, 0.5136], ["Si", 0.0, 0.6667, 0.5136], ["Si", 0.0, 0.1667, 0.5136], ["C", 0.1667, 0.6667, 0.4991], ["C", 0.3333, 0.0, 0.4991], ["C", 0.1667, 0.1667, 0.4991], ["C", 0.3333, 0.5, 0.4991], ["C", 0.5, 0.8333, 0.4991], ["C", 0.5, 0.3333, 0.4991], ["C", 0.6667, 0.6667, 0.4991], ["C", 0.8333, 0.0, 0.4991], ["C", 0.6667, 0.1667, 0.4991], ["C", 0.8333, 0.5, 0.4991], ["C", 0.0, 0.8333, 0.4991], ["C", 0.0, 0.3333, 0.4991], ["Si", 0.1667, 0.6667, 0.4558], ["Si", 0.3333, 0.0, 0.4558], ["Si", 0.1667, 0.1667, 0.4558], ["Si", 0.3333, 0.5, 0.4558], ["Si", 0.5, 0.8333, 0.4558], ["Si", 0.5, 0.3333, 0.4558], ["Si", 0.6667, 0.6667, 0.4558], ["Si", 0.8333, 0.0, 0.4558], ["Si", 0.6667, 0.1667, 0.4558], ["Si", 0.8333, 0.5, 0.4558], ["Si", 0.0, 0.8333, 0.4558], ["Si", 0.0, 0.3333, 0.4558], ["C", 1.0, 0.5, 0.4415], ["C", 0.1667, 0.8333, 0.4415], ["C", 0.0, 0.0, 0.4415], ["C", 0.1667, 0.3333, 0.4415], ["C", 0.3333, 0.6667, 0.4415], ["C", 0.3333, 0.1667, 0.4415], ["C", 0.5, 0.5, 0.4415], ["C", 0.6667, 0.8333, 0.4415], ["C", 0.5, 1.0, 0.4415], ["C", 0.6667, 0.3333, 0.4415], ["C", 0.8333, 0.6667, 0.4415], ["C", 0.8333, 0.1667, 0.4415], ["Si", 1.0, 0.5, 0.398], ["Si", 0.1667, 0.8333, 0.398], ["Si", 0.0, 0.0, 0.398], ["Si", 0.1667, 0.3333, 0.398], ["Si", 0.3333, 0.6667, 0.398], ["Si", 0.3333, 0.1667, 0.398], ["Si", 0.5, 0.5, 0.398], ["Si", 0.6667, 0.8333, 0.398], ["Si", 0.5, 1.0, 0.398], ["Si", 0.6667, 0.3333, 0.398], ["Si", 0.8333, 0.6667, 0.398], ["Si", 0.8333, 0.1667, 0.398], ["C", 0.1667, 0.6667, 0.3835], ["C", 0.3333, 0.0, 0.3835], ["C", 0.1667, 0.1667, 0.3835], ["C", 0.3333, 0.5, 0.3835], ["C", 0.5, 0.8333, 0.3835], ["C", 0.5, 0.3333, 0.3835], ["C", 0.6667, 0.6667, 0.3835], ["C", 0.8333, 0.0, 0.3835], ["C", 0.6667, 0.1667, 0.3835], ["C", 0.8333, 0.5, 0.3835], ["C", 0.0, 0.8333, 0.3835], ["C", 0.0, 0.3333, 0.3835], ["H", 0.1667, 0.6667, 0.3589], ["H", 0.3333, 0.0, 0.3589], ["H", 0.1667, 0.1667, 0.3589], ["H", 0.3333, 0.5, 0.3589], ["H", 0.5, 0.8333, 0.3589], ["H", 0.5, 0.3333, 0.3589], ["H", 0.6667, 0.6667, 0.3589], ["H", 0.8333, 0.0, 0.3589], ["H", 0.6667, 0.1667, 0.3589], ["H", 0.8333, 0.5, 0.3589], ["H", 0.0, 0.8333, 0.3589], ["H", 0.0, 0.3333, 0.3589], ["Si", 0.9991, 0.504, 0.9994], ["Si", 0.1685, 0.8346, 0.9992], ["Si", 0.9994, 0.9998, 0.0001], ["Si", 0.1698, 0.3384, 0.0019], ["Si", 0.3341, 0.6703, 0.9984], ["Si", 0.3368, 0.1702, 0.0005], ["Si", 0.5001, 0.5015, 0.0001], ["Si", 0.6665, 0.8369, 0.9995], ["Si", 0.4993, 0.0027, 0.9992], ["Si", 0.6675, 0.3394, 0.998], ["Si", 0.8315, 0.6704, 0.0011], ["Si", 0.8366, 0.1709, 0.0004], ["C", 0.1675, 0.6679, 0.0137], ["C", 0.334, 0.0015, 0.0141], ["C", 0.1665, 0.1672, 0.0143], ["C", 0.3359, 0.5055, 0.0145], ["C", 0.5005, 0.8367, 0.0137], ["C", 0.5026, 0.337, 0.0147], ["C", 0.6656, 0.6705, 0.0143], ["C", 0.8335, 0.0017, 0.0143], ["C", 0.6674, 0.1707, 0.0128], ["C", 0.8324, 0.5031, 0.0142], ["C", 0.0013, 0.8349, 0.014], ["C", 0.0006, 0.3375, 0.0144], ["Si", 0.167, 0.6667, 0.0574], ["Si", 0.3336, 1.0, 0.0576], ["Si", 0.1665, 0.1664, 0.0578], ["Si", 0.334, 0.5014, 0.0578], ["Si", 0.5, 0.8338, 0.0574], ["Si", 0.5009, 0.3341, 0.0578], ["Si", 0.6662, 0.6673, 0.0579], ["Si", 0.8332, 0.0001, 0.0578], ["Si", 0.6665, 0.1675, 0.0572], ["Si", 0.8328, 0.5002, 0.0576], ["Si", 0.0005, 0.8336, 0.0577], ["Si", 0.9999, 0.3343, 0.0579], ["C", 0.1667, 0.5, 0.0721], ["C", 0.3333, 0.8333, 0.0721], ["C", 0.1667, 1.0, 0.0721], ["C", 0.3333, 0.3333, 0.0721], ["C", 0.5, 0.6667, 0.0721], ["C", 0.5, 0.1667, 0.0721], ["C", 0.6667, 0.5, 0.0721], ["C", 0.8333, 0.8333, 0.0721], ["C", 0.6667, 1.0, 0.0721], ["C", 0.8333, 0.3333, 0.0721], ["C", 0.0, 0.6667, 0.0721], ["C", 0.0, 0.1667, 0.0721], ["Si", 0.1667, 0.5, 0.1156], ["Si", 0.3333, 0.8333, 0.1156], ["Si", 0.1667, 1.0, 0.1156], ["Si", 0.3333, 0.3333, 0.1156], ["Si", 0.5, 0.6667, 0.1156], ["Si", 0.5, 0.1667, 0.1156], ["Si", 0.6667, 0.5, 0.1156], ["Si", 0.8333, 0.8333, 0.1156], ["Si", 0.6667, 1.0, 0.1156], ["Si", 0.8333, 0.3333, 0.1156], ["Si", 0.0, 0.6667, 0.1156], ["Si", 0.0, 0.1667, 0.1156], ["C", 0.1667, 0.6667, 0.1301], ["C", 0.3333, 0.0, 0.1301], ["C", 0.1667, 0.1667, 0.1301], ["C", 0.3333, 0.5, 0.1301], ["C", 0.5, 0.8333, 0.1301], ["C", 0.5, 0.3333, 0.1301], ["C", 0.6667, 0.6667, 0.1301], ["C", 0.8333, 0.0, 0.1301], ["C", 0.6667, 0.1667, 0.1301], ["C", 0.8333, 0.5, 0.1301], ["C", 0.0, 0.8333, 0.1301], ["C", 0.0, 0.3333, 0.1301], ["Si", 0.1667, 0.6667, 0.1734], ["Si", 0.3333, 0.0, 0.1734], ["Si", 0.1667, 0.1667, 0.1734], ["Si", 0.3333, 0.5, 0.1734], ["Si", 0.5, 0.8333, 0.1734], ["Si", 0.5, 0.3333, 0.1734], ["Si", 0.6667, 0.6667, 0.1734], ["Si", 0.8333, 0.0, 0.1734], ["Si", 0.6667, 0.1667, 0.1734], ["Si", 0.8333, 0.5, 0.1734], ["Si", 0.0, 0.8333, 0.1734], ["Si", 0.0, 0.3333, 0.1734], ["C", 1.0, 0.5, 0.1878], ["C", 0.1667, 0.8333, 0.1878], ["C", 0.0, 0.0, 0.1878], ["C", 0.1667, 0.3333, 0.1878], ["C", 0.3333, 0.6667, 0.1878], ["C", 0.3333, 0.1667, 0.1878], ["C", 0.5, 0.5, 0.1878], ["C", 0.6667, 0.8333, 0.1878], ["C", 0.5, 1.0, 0.1878], ["C", 0.6667, 0.3333, 0.1878], ["C", 0.8333, 0.6667, 0.1878], ["C", 0.8333, 0.1667, 0.1878], ["Si", 1.0, 0.5, 0.2312], ["Si", 0.1667, 0.8333, 0.2312], ["Si", 0.0, 0.0, 0.2312], ["Si", 0.1667, 0.3333, 0.2312], ["Si", 0.3333, 0.6667, 0.2312], ["Si", 0.3333, 0.1667, 0.2312], ["Si", 0.5, 0.5, 0.2312], ["Si", 0.6667, 0.8333, 0.2312], ["Si", 0.5, 1.0, 0.2312], ["Si", 0.6667, 0.3333, 0.2312], ["Si", 0.8333, 0.6667, 0.2312], ["Si", 0.8333, 0.1667, 0.2312], ["C", 0.1667, 0.6667, 0.2457], ["C", 0.3333, 0.0, 0.2457], ["C", 0.1667, 0.1667, 0.2457], ["C", 0.3333, 0.5, 0.2457], ["C", 0.5, 0.8333, 0.2457], ["C", 0.5, 0.3333, 0.2457], ["C", 0.6667, 0.6667, 0.2457], ["C", 0.8333, 0.0, 0.2457], ["C", 0.6667, 0.1667, 0.2457], ["C", 0.8333, 0.5, 0.2457], ["C", 0.0, 0.8333, 0.2457], ["C", 0.0, 0.3333, 0.2457], ["H", 0.1667, 0.6667, 0.2703], ["H", 0.3333, 0.0, 0.2703], ["H", 0.1667, 0.1667, 0.2703], ["H", 0.3333, 0.5, 0.2703], ["H", 0.5, 0.8333, 0.2703], ["H", 0.5, 0.3333, 0.2703], ["H", 0.6667, 0.6667, 0.2703], ["H", 0.8333, 0.0, 0.2703], ["H", 0.6667, 0.1667, 0.2703], ["H", 0.8333, 0.5, 0.2703], ["H", 0.0, 0.8333, 0.2703], ["H", 0.0, 0.3333, 0.2703], ["O", 0.6484, 0.6594, 0.7197], ["Zr", 0.0751, 0.7261, 0.8716], ["O", 0.4884, 0.0006, 0.6663], ["Zr", 0.8771, 0.3677, 0.6988], ["O", 0.2602, 0.0339, 0.7741], ["Zr", 0.3505, 0.995, 0.6982], ["O", 0.019, 0.0619, 0.8659], ["O", 0.4953, 0.0885, 0.7319], ["O", 0.1466, 0.6329, 0.8389], ["O", 0.5017, 0.9994, 0.9607], ["O", 0.2719, 0.7803, 0.7835], ["O", 0.1713, 0.3219, 0.6679], ["Zr", 0.2459, 0.1116, 0.8738], ["O", 0.3046, 0.81, 0.7238], ["O", 0.3408, 0.1727, 0.6681], ["O", 0.6441, 0.4687, 0.907], ["Zr", 0.5868, 0.8559, 0.8626], ["Zr", 0.4735, 0.6738, 0.6975], ["O", 0.1892, 0.6509, 0.9012], ["O", 0.6872, 0.9772, 0.7762], ["O", 0.3444, 0.6826, 0.9605], ["O", 0.158, 0.9345, 0.8413], ["O", 0.1723, 0.3406, 0.9647], ["O", 0.9602, 0.5706, 0.7874], ["O", 0.0166, 0.7779, 0.7361], ["O", 0.1306, 0.2154, 0.7399], ["O", 0.4994, 0.063, 0.7914], ["O", 0.7596, 0.0312, 0.8409], ["Mg", 0.216, 0.4845, 0.8839], ["O", 0.2164, 0.1863, 0.9147], ["O", 0.5013, 0.5117, 0.6679], ["O", 0.3453, 0.4926, 0.7212], ["O", 0.856, 0.1928, 0.7229], ["O", 0.0526, 0.4821, 0.7292], ["Zr", 0.0759, 0.019, 0.7612], ["O", 0.8343, 0.6733, 0.6687], ["O", 0.9862, 0.9917, 0.9617], ["O", 0.499, 0.5014, 0.9625], ["Zr", 0.6994, 0.7912, 0.7603], ["O", 0.6678, 0.3339, 0.7898], ["Mg", 0.3015, 0.944, 0.8109], ["Zr", 0.0498, 0.1897, 0.9356], ["O", 0.6585, 0.8382, 0.6664], ["O", 0.0909, 0.351, 0.8464], ["O", 0.4654, 0.2087, 0.8934], ["O", 0.0002, 0.4998, 0.6659], ["Zr", 0.1004, 0.662, 0.7519], ["O", 0.6389, 0.5915, 0.7794], ["Zr", 0.7213, 0.1525, 0.8039], ["Zr", 0.4702, 0.2274, 0.7677], ["Zr", 0.6832, 0.331, 0.8763], ["O", 0.3536, 0.1821, 0.9637], ["O", 0.824, 0.6776, 0.9629], ["Zr", 0.7695, 0.5493, 0.8041], ["O", 0.884, 0.8419, 0.7853], ["O", 0.6477, 0.7251, 0.9033], ["O", 0.3931, 0.4786, 0.9055], ["Mg", 0.4006, 0.4994, 0.7659], ["O", 0.5078, 0.872, 0.9069], ["O", 0.8443, 0.1669, 0.9624], ["O", 0.1833, 0.0371, 0.7129], ["O", 0.5966, 0.8739, 0.7217], ["Zr", 0.4733, 0.9088, 0.7577], ["O", 0.9841, 0.5084, 0.9619], ["O", 0.9354, 0.7391, 0.9081], ["O", 0.3307, 0.2929, 0.8515], ["O", 0.2162, 0.474, 0.7912], ["Zr", 0.3232, 0.6625, 0.8154], ["O", 0.4759, 0.7131, 0.7736], ["Zr", 0.9923, 0.8488, 0.6952], ["O", 0.3425, 0.6715, 0.6655], ["O", 0.8277, 0.1769, 0.6658], ["Zr", 0.2666, 0.2792, 0.7032], ["Mg", 0.03, 0.315, 0.7532], ["O", 0.966, 0.9975, 0.6677], ["Zr", 0.3009, 0.8223, 0.9281], ["O", 0.8448, 0.0181, 0.9124], ["Mg", 0.2133, 0.2956, 0.8161], ["Zr", 0.4369, 0.327, 0.9297], ["Zr", 0.8324, 0.8274, 0.9292], ["Zr", 0.5579, 0.5532, 0.871], ["O", 0.4168, 0.6232, 0.8541], ["O", 0.6469, 0.4556, 0.8448], ["O", 0.4694, 0.3261, 0.7235], ["Zr", 0.6745, 0.0404, 0.9321], ["O", 0.7913, 0.4644, 0.7231], ["O", 0.91, 0.2755, 0.788], ["O", 0.8861, 0.4827, 0.8913], ["O", 0.2312, 0.9109, 0.8957], ["O", 0.1781, 0.8331, 0.9619], ["O", 0.0594, 0.0947, 0.8029], ["Mg", 0.4863, 0.651, 0.9364], ["Zr", 0.9204, 0.1995, 0.8686], ["O", 0.6848, 0.3529, 0.6681], ["O", 0.721, 0.172, 0.8965], ["Zr", 0.6452, 0.4833, 0.7006], ["O", 0.4488, 0.8735, 0.8354], ["O", 0.6984, 0.7589, 0.8453], ["Zr", 0.791, 0.0141, 0.698], ["O", 0.6675, 0.8384, 0.9607], ["O", 0.6739, 0.3571, 0.9599], ["O", 0.0387, 0.3182, 0.9051], ["O", 0.9133, 0.7035, 0.8392], ["Mg", 0.0083, 0.4404, 0.8168], ["O", 0.8851, 0.9306, 0.7264], ["Zr", 0.9347, 0.9078, 0.8316], ["O", 0.8061, 0.2992, 0.8422], ["O", 0.3724, 0.3231, 0.7852], ["O", 0.1571, 0.8491, 0.6678], ["Zr", 0.8481, 0.5292, 0.9337]]}, "structure_after_r2scan": {"lattice_angstrom": [[9.228, 5.328, 0.0], [-9.228, 5.328, 0.0], [0.0, 0.0, 43.552]], "sites_fractional": [["Si", 0.9984, 0.4976, 0.629], ["Si", 0.1636, 0.8317, 0.6293], ["Si", 0.9923, 0.9971, 0.63], ["Si", 0.1639, 0.328, 0.6305], ["Si", 0.3309, 0.6646, 0.6285], ["Si", 0.3316, 0.1643, 0.6304], ["Si", 0.4965, 0.4988, 0.6294], ["Si", 0.6614, 0.8307, 0.6289], ["Si", 0.4965, 0.9974, 0.629], ["Si", 0.6664, 0.3325, 0.6297], ["Si", 0.8296, 0.6626, 0.63], ["Si", 0.8297, 0.1654, 0.6283], ["C", 0.1645, 0.6659, 0.6152], ["C", 0.3302, 0.9982, 0.6151], ["C", 0.163, 0.1617, 0.6158], ["C", 0.3295, 0.4962, 0.6151], ["C", 0.4973, 0.8319, 0.6143], ["C", 0.4982, 0.3323, 0.6159], ["C", 0.6643, 0.6648, 0.6154], ["C", 0.8289, 0.9979, 0.6148], ["C", 0.6633, 0.1654, 0.6149], ["C", 0.8317, 0.4989, 0.6148], ["C", 0.9959, 0.8313, 0.6158], ["C", 0.9992, 0.3309, 0.6151], ["Si", 0.1663, 0.6667, 0.5716], ["Si", 0.3326, 0.9997, 0.5716], ["Si", 0.1659, 0.1655, 0.572], ["Si", 0.3325, 0.4989, 0.5717], ["Si", 0.4996, 0.8333, 0.5713], ["Si", 0.4997, 0.3331, 0.5719], ["Si", 0.6663, 0.6661, 0.5717], ["Si", 0.8326, 0.9996, 0.5714], ["Si", 0.6659, 0.1665, 0.5715], ["Si", 0.8329, 0.4999, 0.5716], ["Si", 0.9992, 0.8331, 0.5718], ["Si", 0.0003, 0.3329, 0.5717], ["C", 0.1667, 0.5, 0.5571], ["C", 0.3333, 0.8333, 0.5571], ["C", 0.1667, 1.0, 0.5571], ["C", 0.3333, 0.3333, 0.5571], ["C", 0.5, 0.6667, 0.5571], ["C", 0.5, 0.1667, 0.5571], ["C", 0.6667, 0.5, 0.5571], ["C", 0.8333, 0.8333, 0.5571], ["C", 0.6667, 1.0, 0.5571], ["C", 0.8333, 0.3333, 0.5571], ["C", 0.0, 0.6667, 0.5571], ["C", 0.0, 0.1667, 0.5571], ["Si", 0.1667, 0.5, 0.5136], ["Si", 0.3333, 0.8333, 0.5136], ["Si", 0.1667, 1.0, 0.5136], ["Si", 0.3333, 0.3333, 0.5136], ["Si", 0.5, 0.6667, 0.5136], ["Si", 0.5, 0.1667, 0.5136], ["Si", 0.6667, 0.5, 0.5136], ["Si", 0.8333, 0.8333, 0.5136], ["Si", 0.6667, 1.0, 0.5136], ["Si", 0.8333, 0.3333, 0.5136], ["Si", 0.0, 0.6667, 0.5136], ["Si", 0.0, 0.1667, 0.5136], ["C", 0.1667, 0.6667, 0.4991], ["C", 0.3333, 0.0, 0.4991], ["C", 0.1667, 0.1667, 0.4991], ["C", 0.3333, 0.5, 0.4991], ["C", 0.5, 0.8333, 0.4991], ["C", 0.5, 0.3333, 0.4991], ["C", 0.6667, 0.6667, 0.4991], ["C", 0.8333, 0.0, 0.4991], ["C", 0.6667, 0.1667, 0.4991], ["C", 0.8333, 0.5, 0.4991], ["C", 0.0, 0.8333, 0.4991], ["C", 0.0, 0.3333, 0.4991], ["Si", 0.1667, 0.6667, 0.4558], ["Si", 0.3333, 0.0, 0.4558], ["Si", 0.1667, 0.1667, 0.4558], ["Si", 0.3333, 0.5, 0.4558], ["Si", 0.5, 0.8333, 0.4558], ["Si", 0.5, 0.3333, 0.4558], ["Si", 0.6667, 0.6667, 0.4558], ["Si", 0.8333, 0.0, 0.4558], ["Si", 0.6667, 0.1667, 0.4558], ["Si", 0.8333, 0.5, 0.4558], ["Si", 0.0, 0.8333, 0.4558], ["Si", 0.0, 0.3333, 0.4558], ["C", 1.0, 0.5, 0.4415], ["C", 0.1667, 0.8333, 0.4415], ["C", 0.0, 0.0, 0.4415], ["C", 0.1667, 0.3333, 0.4415], ["C", 0.3333, 0.6667, 0.4415], ["C", 0.3333, 0.1667, 0.4415], ["C", 0.5, 0.5, 0.4415], ["C", 0.6667, 0.8333, 0.4415], ["C", 0.5, 1.0, 0.4415], ["C", 0.6667, 0.3333, 0.4415], ["C", 0.8333, 0.6667, 0.4415], ["C", 0.8333, 0.1667, 0.4415], ["Si", 1.0, 0.5, 0.398], ["Si", 0.1667, 0.8333, 0.398], ["Si", 0.0, 0.0, 0.398], ["Si", 0.1667, 0.3333, 0.398], ["Si", 0.3333, 0.6667, 0.398], ["Si", 0.3333, 0.1667, 0.398], ["Si", 0.5, 0.5, 0.398], ["Si", 0.6667, 0.8333, 0.398], ["Si", 0.5, 1.0, 0.398], ["Si", 0.6667, 0.3333, 0.398], ["Si", 0.8333, 0.6667, 0.398], ["Si", 0.8333, 0.1667, 0.398], ["C", 0.1667, 0.6667, 0.3835], ["C", 0.3333, 0.0, 0.3835], ["C", 0.1667, 0.1667, 0.3835], ["C", 0.3333, 0.5, 0.3835], ["C", 0.5, 0.8333, 0.3835], ["C", 0.5, 0.3333, 0.3835], ["C", 0.6667, 0.6667, 0.3835], ["C", 0.8333, 0.0, 0.3835], ["C", 0.6667, 0.1667, 0.3835], ["C", 0.8333, 0.5, 0.3835], ["C", 0.0, 0.8333, 0.3835], ["C", 0.0, 0.3333, 0.3835], ["H", 0.1667, 0.6667, 0.3589], ["H", 0.3333, 0.0, 0.3589], ["H", 0.1667, 0.1667, 0.3589], ["H", 0.3333, 0.5, 0.3589], ["H", 0.5, 0.8333, 0.3589], ["H", 0.5, 0.3333, 0.3589], ["H", 0.6667, 0.6667, 0.3589], ["H", 0.8333, 0.0, 0.3589], ["H", 0.6667, 0.1667, 0.3589], ["H", 0.8333, 0.5, 0.3589], ["H", 0.0, 0.8333, 0.3589], ["H", 0.0, 0.3333, 0.3589], ["Si", 0.0011, 0.5026, 0.9997], ["Si", 0.1708, 0.8334, 0.9992], ["Si", 0.0024, 0.0002, 0.0001], ["Si", 0.171, 0.3376, 0.0015], ["Si", 0.3368, 0.6679, 0.9991], ["Si", 0.338, 0.1692, 0.9999], ["Si", 0.5012, 0.4989, 0.9995], ["Si", 0.6692, 0.8356, 0.9995], ["Si", 0.5015, 0.001, 0.9992], ["Si", 0.6692, 0.3375, 0.9985], ["Si", 0.8334, 0.6687, 0.0012], ["Si", 0.8384, 0.1695, 0.0003], ["C", 0.1696, 0.6669, 0.0139], ["C", 0.3358, 0.0012, 0.0139], ["C", 0.1687, 0.1673, 0.0141], ["C", 0.3373, 0.5029, 0.0144], ["C", 0.5027, 0.8354, 0.0138], ["C", 0.5035, 0.3352, 0.0144], ["C", 0.6666, 0.6683, 0.0141], ["C", 0.8358, 0.0011, 0.0143], ["C", 0.6693, 0.1691, 0.0129], ["C", 0.8344, 0.5022, 0.0145], ["C", 0.0032, 0.8345, 0.0138], ["C", 0.0022, 0.3362, 0.0144], ["Si", 0.1673, 0.6665, 0.0574], ["Si", 0.3339, 0.0, 0.0574], ["Si", 0.1668, 0.1663, 0.0577], ["Si", 0.3342, 0.5008, 0.0577], ["Si", 0.5004, 0.8336, 0.0574], ["Si", 0.5009, 0.3338, 0.0576], ["Si", 0.6661, 0.6667, 0.0577], ["Si", 0.8335, 0.9999, 0.0577], ["Si", 0.6668, 0.1672, 0.0571], ["Si", 0.8331, 0.5001, 0.0577], ["Si", 0.0009, 0.8335, 0.0576], ["Si", 0.0001, 0.3339, 0.0578], ["C", 0.1667, 0.5, 0.0721], ["C", 0.3333, 0.8333, 0.0721], ["C", 0.1667, 1.0, 0.0721], ["C", 0.3333, 0.3333, 0.0721], ["C", 0.5, 0.6667, 0.0721], ["C", 0.5, 0.1667, 0.0721], ["C", 0.6667, 0.5, 0.0721], ["C", 0.8333, 0.8333, 0.0721], ["C", 0.6667, 1.0, 0.0721], ["C", 0.8333, 0.3333, 0.0721], ["C", 0.0, 0.6667, 0.0721], ["C", 0.0, 0.1667, 0.0721], ["Si", 0.1667, 0.5, 0.1156], ["Si", 0.3333, 0.8333, 0.1156], ["Si", 0.1667, 1.0, 0.1156], ["Si", 0.3333, 0.3333, 0.1156], ["Si", 0.5, 0.6667, 0.1156], ["Si", 0.5, 0.1667, 0.1156], ["Si", 0.6667, 0.5, 0.1156], ["Si", 0.8333, 0.8333, 0.1156], ["Si", 0.6667, 1.0, 0.1156], ["Si", 0.8333, 0.3333, 0.1156], ["Si", 0.0, 0.6667, 0.1156], ["Si", 0.0, 0.1667, 0.1156], ["C", 0.1667, 0.6667, 0.1301], ["C", 0.3333, 0.0, 0.1301], ["C", 0.1667, 0.1667, 0.1301], ["C", 0.3333, 0.5, 0.1301], ["C", 0.5, 0.8333, 0.1301], ["C", 0.5, 0.3333, 0.1301], ["C", 0.6667, 0.6667, 0.1301], ["C", 0.8333, 0.0, 0.1301], ["C", 0.6667, 0.1667, 0.1301], ["C", 0.8333, 0.5, 0.1301], ["C", 0.0, 0.8333, 0.1301], ["C", 0.0, 0.3333, 0.1301], ["Si", 0.1667, 0.6667, 0.1734], ["Si", 0.3333, 0.0, 0.1734], ["Si", 0.1667, 0.1667, 0.1734], ["Si", 0.3333, 0.5, 0.1734], ["Si", 0.5, 0.8333, 0.1734], ["Si", 0.5, 0.3333, 0.1734], ["Si", 0.6667, 0.6667, 0.1734], ["Si", 0.8333, 0.0, 0.1734], ["Si", 0.6667, 0.1667, 0.1734], ["Si", 0.8333, 0.5, 0.1734], ["Si", 0.0, 0.8333, 0.1734], ["Si", 0.0, 0.3333, 0.1734], ["C", 1.0, 0.5, 0.1878], ["C", 0.1667, 0.8333, 0.1878], ["C", 0.0, 0.0, 0.1878], ["C", 0.1667, 0.3333, 0.1878], ["C", 0.3333, 0.6667, 0.1878], ["C", 0.3333, 0.1667, 0.1878], ["C", 0.5, 0.5, 0.1878], ["C", 0.6667, 0.8333, 0.1878], ["C", 0.5, 1.0, 0.1878], ["C", 0.6667, 0.3333, 0.1878], ["C", 0.8333, 0.6667, 0.1878], ["C", 0.8333, 0.1667, 0.1878], ["Si", 1.0, 0.5, 0.2312], ["Si", 0.1667, 0.8333, 0.2312], ["Si", 0.0, 0.0, 0.2312], ["Si", 0.1667, 0.3333, 0.2312], ["Si", 0.3333, 0.6667, 0.2312], ["Si", 0.3333, 0.1667, 0.2312], ["Si", 0.5, 0.5, 0.2312], ["Si", 0.6667, 0.8333, 0.2312], ["Si", 0.5, 1.0, 0.2312], ["Si", 0.6667, 0.3333, 0.2312], ["Si", 0.8333, 0.6667, 0.2312], ["Si", 0.8333, 0.1667, 0.2312], ["C", 0.1667, 0.6667, 0.2457], ["C", 0.3333, 0.0, 0.2457], ["C", 0.1667, 0.1667, 0.2457], ["C", 0.3333, 0.5, 0.2457], ["C", 0.5, 0.8333, 0.2457], ["C", 0.5, 0.3333, 0.2457], ["C", 0.6667, 0.6667, 0.2457], ["C", 0.8333, 0.0, 0.2457], ["C", 0.6667, 0.1667, 0.2457], ["C", 0.8333, 0.5, 0.2457], ["C", 0.0, 0.8333, 0.2457], ["C", 0.0, 0.3333, 0.2457], ["H", 0.1667, 0.6667, 0.2703], ["H", 0.3333, 0.0, 0.2703], ["H", 0.1667, 0.1667, 0.2703], ["H", 0.3333, 0.5, 0.2703], ["H", 0.5, 0.8333, 0.2703], ["H", 0.5, 0.3333, 0.2703], ["H", 0.6667, 0.6667, 0.2703], ["H", 0.8333, 0.0, 0.2703], ["H", 0.6667, 0.1667, 0.2703], ["H", 0.8333, 0.5, 0.2703], ["H", 0.0, 0.8333, 0.2703], ["H", 0.0, 0.3333, 0.2703], ["O", 0.6362, 0.6384, 0.7208], ["Zr", 0.064, 0.688, 0.8726], ["O", 0.4866, 0.9933, 0.6665], ["Zr", 0.8691, 0.3521, 0.6982], ["O", 0.2603, 0.0261, 0.7739], ["Zr", 0.3474, 0.9763, 0.6989], ["O", 0.0182, 0.0341, 0.8644], ["O", 0.49, 0.0728, 0.7329], ["O", 0.144, 0.5884, 0.8429], ["O", 0.5059, 0.9951, 0.9608], ["O", 0.2751, 0.7801, 0.7854], ["O", 0.1661, 0.3113, 0.668], ["Zr", 0.2402, 0.0644, 0.8764], ["O", 0.3116, 0.7902, 0.7241], ["O", 0.3359, 0.1629, 0.6682], ["O", 0.6498, 0.4585, 0.9067], ["Zr", 0.5779, 0.8466, 0.8628], ["Zr", 0.4661, 0.6628, 0.6979], ["O", 0.1916, 0.6322, 0.9033], ["O", 0.6817, 0.9561, 0.7782], ["O", 0.3497, 0.6763, 0.9612], ["O", 0.1303, 0.8741, 0.8434], ["O", 0.1735, 0.3407, 0.9641], ["O", 0.9602, 0.5514, 0.7873], ["O", 0.0283, 0.7605, 0.7358], ["O", 0.1203, 0.1913, 0.7396], ["O", 0.4998, 0.0514, 0.7919], ["O", 0.7438, 0.0243, 0.8427], ["Mg", 0.2181, 0.4794, 0.8798], ["O", 0.2166, 0.1838, 0.912], ["O", 0.499, 0.5049, 0.6678], ["O", 0.3353, 0.4764, 0.7199], ["O", 0.8467, 0.1748, 0.7229], ["O", 0.0427, 0.4623, 0.7279], ["Zr", 0.0685, 0.9895, 0.76], ["O", 0.8305, 0.6623, 0.6686], ["O", 0.9934, 0.9951, 0.9616], ["O", 0.4991, 0.4962, 0.9617], ["Zr", 0.6921, 0.7654, 0.7614], ["O", 0.666, 0.3148, 0.7893], ["Mg", 0.3064, 0.9561, 0.8145], ["Zr", 0.054, 0.1918, 0.9347], ["O", 0.6548, 0.8295, 0.6668], ["O", 0.1114, 0.3162, 0.843], ["O", 0.463, 0.1975, 0.8937], ["O", 0.9929, 0.49, 0.6661], ["Zr", 0.1084, 0.6388, 0.7535], ["O", 0.6331, 0.5688, 0.7802], ["Zr", 0.7196, 0.1395, 0.8044], ["Zr", 0.4625, 0.2148, 0.7684], ["Zr", 0.687, 0.3191, 0.8759], ["O", 0.3512, 0.1798, 0.963], ["O", 0.8278, 0.6737, 0.963], ["Zr", 0.7672, 0.5258, 0.8032], ["O", 0.8789, 0.8036, 0.7851], ["O", 0.6596, 0.7225, 0.9054], ["O", 0.4037, 0.4729, 0.9015], ["Mg", 0.373, 0.4808, 0.7645], ["O", 0.5084, 0.8575, 0.9078], ["O", 0.8464, 0.1652, 0.9621], ["O", 0.1806, 0.0184, 0.7128], ["O", 0.5982, 0.8597, 0.723], ["Zr", 0.475, 0.8989, 0.7588], ["O", 0.9873, 0.5056, 0.9623], ["O", 0.9389, 0.7303, 0.9086], ["O", 0.3257, 0.1449, 0.8371], ["O", 0.1941, 0.4871, 0.785], ["Zr", 0.322, 0.6542, 0.8145], ["O", 0.4713, 0.6937, 0.7756], ["Zr", 0.9904, 0.8278, 0.6952], ["O", 0.3398, 0.6652, 0.6656], ["O", 0.8245, 0.1635, 0.6661], ["Zr", 0.2565, 0.2588, 0.7027], ["Mg", 0.0204, 0.2945, 0.7518], ["O", 0.9665, 0.9843, 0.6684], ["Zr", 0.3019, 0.8041, 0.9297], ["O", 0.8546, 0.0182, 0.912], ["Mg", 0.2144, 0.2304, 0.8171], ["Zr", 0.437, 0.319, 0.928], ["Zr", 0.8447, 0.828, 0.9299], ["Zr", 0.5873, 0.564, 0.8715], ["O", 0.4323, 0.6171, 0.8511], ["O", 0.629, 0.4309, 0.8447], ["O", 0.4589, 0.3075, 0.7237], ["Zr", 0.678, 0.0334, 0.9326], ["O", 0.779, 0.4447, 0.7228], ["O", 0.9098, 0.2481, 0.7881], ["O", 0.8896, 0.4748, 0.8918], ["O", 0.2322, 0.8868, 0.8959], ["O", 0.1807, 0.8278, 0.962], ["O", 0.0456, 0.054, 0.8021], ["Mg", 0.4919, 0.6459, 0.9358], ["Zr", 0.9318, 0.1767, 0.8664], ["O", 0.6788, 0.342, 0.6676], ["O", 0.7155, 0.1607, 0.8971], ["Zr", 0.6332, 0.4648, 0.7005], ["O", 0.4331, 0.859, 0.8378], ["O", 0.7122, 0.7615, 0.847], ["Zr", 0.791, 0.9981, 0.6983], ["O", 0.6743, 0.8386, 0.9608], ["O", 0.6769, 0.3536, 0.9605], ["O", 0.0401, 0.3096, 0.9015], ["O", 0.8916, 0.6549, 0.8409], ["Mg", 0.0138, 0.4174, 0.8151], ["O", 0.8802, 0.9049, 0.7264], ["Zr", 0.9345, 0.8701, 0.8314], ["O", 0.8193, 0.2955, 0.8422], ["O", 0.3627, 0.3161, 0.7848], ["O", 0.157, 0.8369, 0.6677], ["Zr", 0.8481, 0.5213, 0.9345]]}, "definitions": "The barrier for holes is the channel's valence edge less the insulator's, and that for electrons is the insulator's conduction edge less the channel's. By our own rule, the glass's valence edge passes over one filled level for every 20 anions, which in oxides usually puts it 0.2 to 0.7 eV under the highest, and with nitrogen can put it further. Its conduction edge passes over up to as many empty levels that are spread over fewer than ten atoms.", "run_times": ["r²SCAN and HSE06 on the channel's crystal (8 atoms): 8 s on 16 vCPUs (Intel Xeon).", "melt, quench and vibrations of the glass with PET-MAD, 6 runs (98 atoms): 1,348 to 2,539 s each on 4 vCPUs (AMD EPYC).", "r²SCAN relaxation of the glass in the DFT code, 6 runs (98 atoms): 128 to 372 s each on 16 vCPUs (AMD EPYC, Intel Xeon).", "levels of the glass in the DFT code, once with HSE06 and twice with dielectric-dependent PBE0, 6 runs (98 atoms): 221 to 658 s each on 16 vCPUs (AMD EPYC, Intel Xeon).", "melt and quench of the insulator on the channel with PET-MAD, 10 runs (278 atoms): 1,064 to 1,774 s each on 16 vCPUs (AMD EPYC).", "r²SCAN relaxation of the stack in the DFT code, 10 runs (374 atoms): 166 to 396 s each on 16 vCPUs (AMD EPYC, Intel Xeon)."]}